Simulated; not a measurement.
{"formula": "Ba2ZnBi2", "space_group": "Ibam", "property": "point defect", "of": {"defect": "interstitial Ba"}, "method": {"name": "HSE06 supercell at one k-point, with the atoms held where r²SCAN+rVV10 left them after a search in PBEsol, and corrected for its size", "program": "VASP 6.6.1, with our DFT code for the band gap and the permittivities, and pydefect 0.10.1 for the correction"}, "notes": ["Charges from +2 to −2 were calculated, in a supercell of 50 atoms whose images lie 13.4 Å apart. There, at one mean-value k-point, away from Γ, VASP relaxed eleven defect structures with PBEsol, and then, with r²SCAN+rVV10, the best at each charge that the defect held. A relaxation stops, often at its first step in the second functional, once it is predicted to gain under 4 meV more in the first or 8 meV in the second, and that gain is counted. One that runs out of steps may have up to 50 meV left. The size correction (after Kumagai and Oba) uses a static permittivity of 17 to 26 by axis.", "Only its likeliest places were calculated, so a lower one may have been missed. Only the nearest neighbours are listed, so longer bonds may be left out.", "The remaining notes are on the crystal's structure and ground state.", "Without spin–orbit coupling, the gap in r²SCAN+rVV10 of a compound of Pb, Bi or Po can be far wider than the real one, as it is in PbTe and Bi₂Te₃.", "With spin–orbit coupling a gap in r²SCAN+rVV10 is usually too narrow, so it needn't be nearer the real one than the gap without."], "caution": "Some of these results are doubtful; see the notes after them.", "structure": {"cell": {"a": 7.299, "b": 14.372, "c": 7.096}, "sites": [["Ba", "8j", 0.207, 0.3647, 0], ["Zn", "4a", 0, 0, 0.25], ["Bi", "8j", 0.2088, 0.1129, 0]], "relaxed_in": "r²SCAN+rVV10", "starting_structure": "a measured one from the Crystallography Open Database"}, "values": {"host_band_gap_eV": 0.55, "stable_charges": [2, 1, 0], "further_charges_may_be_stable": true, "transition_levels": [{"charges": "+2/+1", "above_valence_band_eV": null, "below_conduction_band_eV": null}, {"charges": "+1/0", "above_valence_band_eV": null, "below_conduction_band_eV": null}]}, "ground_state": {"method": "r²SCAN+rVV10", "program": "our DFT code", "energy_above_hull_meV_per_atom": 0, "magnetic_order": "none"}, "notes_on_the_results": {"notes": ["VASP then ran HSE06 on three of the defect's structures and on the perfect cell, with the atoms held. Those are the states that were stable in r²SCAN or might become so, and the hybrid hasn't tested any other charge. The valence-band top is the perfect cell's highest level, moved by r²SCAN's step from its k-point to the true top, and the gap of 0.6 eV is HSE06's by our DFT code. Spin–orbit coupling is left out, and may narrow that gap by up to about 1 eV.", "A carrier is widely spread in the hybrid. In so small a cell its exchange with itself and the size correction then make its level too deep, so that isn't settled.", "As the Fermi level rises through the gap, the defect's charge goes from +2 to +1, then 0. (+2/+1) isn't settled, and came out 0.47 eV above the valence-band top and 0.08 eV below the conduction-band bottom. (+1/0) isn't settled: at a charge of 0, a further electron may well be held like the one before it, but this method can't show by how much. It isn't known whether the defect can turn negative.", "Counting from the valence-band top, the study from r²SCAN+rVV10's energies, in the same gap, has (+2/+1) shallow, about 0.079 eV from the conduction-band bottom by a hydrogen-like model; (+1/0) shallow, about 0.02 eV from the conduction-band bottom by a hydrogen-like model.", "At a charge of +2, it has 4 Bi at 3.29 Å, 4 Ba at 3.48 Å and 2 Zn at 3.62 Å. At a charge of +1, with one unpaired electron, it has 4 Bi at 3.31 Å, 4 Ba at 3.43 Å and 2 Zn at 3.64 Å.", "At a charge of +1 a carrier has a wide orbital, which in so small a cell gains up to 0.07 eV too much by exchange with itself, so it may be bound that much less.", "These further numbers aren't settled. By HSE06's own states, at +2, +1 and 0, (+1/0) lies 0.43 eV inside the conduction band. The energy of so spread an electron depends on the cell. At its one k-point, the perfect crystal's lowest empty level lies 0.45 eV above the conduction-band bottom, and the electron gains up to 0.07 eV by exchange with itself.", "The remaining notes are on the crystal's structure and ground state.", "Spin–orbit coupling takes the ground state's density of states at the Fermi level from 0.00 to 0.07 per eV per atom."], "on_the_method": {"known_error": "This sort of defect wasn't checked systematically, but donors' levels deeper than 0.1 eV were 0.3 eV from measured ones on average, and anion vacancies' 0.5 eV."}}, "run_times": {"this_property": ["Our DFT code, r²SCAN single point, 2 runs (10 atoms): 9 s (32 k-points) and 12 s (120 k-points) on 4 vCPUs (AMD EPYC).", "Our DFT code, r²SCAN single point with band energies (10 atoms, 72 k-points, bands at 80 k-points): 10 s on 16 vCPUs (AMD EPYC).", "Our DFT code, r²SCAN single point with band energies (10 atoms, 72 k-points, bands at 22 k-points): 17 s on 4 vCPUs (AMD EPYC).", "Our DFT code, HSE06 single point with band energies (10 atoms, 48 k-points, bands at 2 k-points): 96 s on 16 vCPUs (Intel Xeon).", "Our DFT code, r²SCAN single point with band energies (10 atoms, 48 k-points, bands at 4 k-points): 13 s on 4 vCPUs (Intel Xeon Platinum 8488C).", "Our DFT code, r²SCAN DFPT Γ-point phonons, permittivity and Born charges with their ground state (10 atoms, 120 k-points, 7×7×7 k-mesh for the density and further k-points of its own for the field's response): 11 s on one H100 GPU.", "pydefect, finite-size charge corrections, 13 runs: 2 to 3 s each on 4 vCPUs, summing to 28 s.", "Its runs, timed or not, include those on the perfect crystal, and the semilocal search for the defect's structures."]}}